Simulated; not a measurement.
{"material": "Pm-3n W(110) on P-6m2 NbN(10-10)", "family": "joints between two conductors", "design": {"substrate": "NbN P-6m2", "film": "W Pm-3n", "fit": 1}, "method": "One abrupt interface between two stoichiometric slabs in vacuum, at 0 K, with the film strained to the substrate. Indices are on the axes of each space group's standard setting. Each crystal was relaxed beforehand in r²SCAN+rVV10 in VASP. The learned potential PET-MAD ranked its faces and endings, and with D3 chose the arrangement, and but for magnetic metals and some other magnets set the film's thinning and inner displacements and each slab's far face, which DFT holds as they are. r²SCAN+rVV10 in our DFT code (PAW, 480 eV, dipole correction) relaxed up to 6 Å on each side of the interface, and the same atoms of each slab alone, for up to three pairs of endings. The values are those of the pair with the highest work of separation less the cost of its two cuts, which is the potential's less what the bare slabs gain in DFT.", "check_against_measurements": {"summary": "The works were compared with published values for 30 pairs. The 6 pairs of solid elements, whose values rest on estimated surface energies, were 0.27 J/m² off (root mean square), but the 24 of a metal on a carbide, nitride or boride, mostly measured as liquid drops and then raised by 28% (the median by which the solid metals' calculated surface energies exceed their liquids' measured surface tensions), were 1.3 J/m² too high on average, and their differences hardly beat predicting none (1.15 against 1.26 J/m²). The work functions of 41 faces, nearly all of elements, were 0.31 eV off, and 0.11 eV too low on average. Works between other compounds, and the distance, are unchecked. About a fifth of the library was added after this comparison: most of its magnets, ordered alloys and semimetals, every crystal of over 24 atoms, and those with Pr, Nd or a noble gas.", "properties": {"work of separation": {"bar": "missed, with an error in a change of 1.18 J/m², against a bar of 0.45 and 1.44 for predicting no change", "least_change_taken_as_resolved": "1.45 J/m²"}, "contact potential": {"bar": "missed, with an error in a change of 0.41 eV, against a bar of 0.30 and 0.82 for predicting no change", "least_change_taken_as_resolved": "0.45 eV"}}}, "warnings": ["Nothing tests how far the two crystals would react in time, or whether this interface could be grown. Other faces, endings or oxygen contents can give very different values."], "substrate": {"formula": "NbN", "space_group": "P-6m2", "lattice_lengths_A": [2.948, 2.948, 2.873], "face": "(10-10)", "cells_in_the_ending": 1, "outer_planes_before_relaxing": "N, Nb at 0.9 Å, N at 2.6 Å", "on_the_relaxed_bare_face": "each element's outermost atom lies at a depth of 0.0 Å for N and 0.6 Å for Nb", "bare_work_function_eV": 5.6}, "film": {"formula": "W", "space_group": "Pm-3n", "lattice_lengths_A": [5.037, 5.037, 5.037], "face": "(110)", "cells_in_the_ending": 1, "outer_planes_before_relaxing": "W₂, W₂ at 0.9 Å, W₂ at 1.8 Å, W₂ at 2.7 Å", "note": "The lattice lengths are the unstrained crystal's, and the bare levels the strained film's.", "bare_work_function_eV": 4.73}, "fit": "2 cells of W(110) on 9 of NbN(10-10), with [1-1-1] along [1-210], in 76.2 Å² and 154 atoms; the film is strained by +4.8% and +1.4% in the plane and −2.0% along its normal", "values": {"work_of_separation_J_per_m2": 4.2, "shortest_distance_across_A": 1.94, "contact_potential_eV": -0.87}, "standard_errors": {}, "definitions": {"work_of_separation_J_per_m2": "The energy to part the interface into two relaxed slabs, with the film still strained.", "shortest_distance_across_A": "The shortest distance between an atom of the substrate and one of the film.", "contact_potential_eV": "The film's work function less the substrate's, on the bare faces that join."}, "search": ["the learned potential PET-MAD, with D3's dispersion, relaxed 32 placings of 2 pairs of endings, and has a work of separation of 4.25 J/m² for this one", "NbN ends, before relaxing and in one cell of its face, in N, Nb at 0.9 Å, N at 2.6 Å", "W ends, before relaxing and in one cell of its face, in W₂, W₂ at 0.9 Å, W₂ at 1.8 Å, W₂ at 2.7 Å"], "other_endings": ["in the same DFT with W ending in W, W₂ at 0.9 Å, W₂ at 1.8 Å, W₂ at 2.7 Å (the cut goes through a plane of W₂, and leaves it partly filled, with W), which ranks 0.80 J/m² behind: contact potential −1.46 eV and work of separation 3.48 J/m², with a bare work function of 4.15 eV for W and W–N nearest across (its joined cell's furthest atom, of W, moved 1.12 Å)"], "bonding": "shortest distance across 1.94 Å (W–N, the film's atom first); contacts within 1.17 times their covalent radii and 0.7 Å of both atoms' shortest: W–N 15.7 per nm² at 1.94–2.39 Å, W–Nb 5.2 per nm² at 2.78–2.91 Å", "structure": {"cell_A": [[0.0, 8.844, 0.0], [-8.618, -2.948, 0.0], [0.0, 0.0, 38.4]], "symbols": "Nb N Nb N Nb N Nb N Nb N Nb N Nb N Nb N Nb N Nb N Nb N Nb N Nb N Nb N Nb N Nb N Nb N Nb N Nb N Nb N Nb N Nb N Nb N Nb N Nb N Nb N Nb N Nb N Nb N Nb N Nb N Nb N Nb N Nb N Nb N Nb N Nb N Nb N Nb N Nb N Nb N Nb N Nb N Nb N Nb N W W W W W W W W W W W W W W W W W W W W W W W W W W W W W W W W W W W W W W W W W W W W W W W W W W W W W W W W W W W W W W W W", "substrate_atoms": 90, "positions_from_the_learned_potential_A": [[-5.75, 2.95, 6.63], [-4.31, 1.47, 7.47], [-5.75, 1.47, 9.15], [-4.31, -0.0, 10.02], [-5.75, 2.95, 11.72], [-4.31, 1.47, 12.57], [-5.74, 1.47, 14.28], [-4.33, -0.0, 15.12], [-5.77, -0.03, 16.88], [-4.31, 1.48, 17.58], [-5.75, 5.89, 6.63], [-4.31, 4.42, 7.47], [-5.75, 4.42, 9.15], [-4.31, 2.95, 10.02], [-5.75, 5.9, 11.72], [-4.31, 4.42, 12.57], [-5.74, 4.43, 14.28], [-4.29, 2.95, 15.12], [-5.73, 2.98, 16.78], [-4.28, 4.4, 17.63], [-5.75, -0.0, 6.63], [-4.31, 7.37, 7.47], [-5.75, -1.48, 9.15], [-4.31, 5.9, 10.02], [-5.75, -0.0, 11.72], [-4.31, -1.47, 12.57], [-5.74, -1.48, 14.29], [-4.31, 5.9, 15.19], [-5.76, 5.92, 16.94], [-4.34, -1.46, 17.63], [-2.87, 2.95, 6.63], [-1.44, 1.47, 7.47], [-2.87, 1.47, 9.15], [-1.44, -0.0, 10.02], [-2.87, 2.95, 11.72], [-1.44, 1.47, 12.57], [-2.87, 1.48, 14.28], [-1.44, 0.02, 15.08], [-2.89, -0.03, 16.79], [-1.45, 1.46, 17.66], [-2.87, 5.89, 6.63], [-1.44, 4.42, 7.47], [-2.87, 4.42, 9.15], [-1.44, 2.95, 10.02], [-2.87, 5.9, 11.72], [-1.44, 4.42, 12.57], [-2.87, 4.43, 14.29], [-1.43, 2.96, 15.14], [-2.85, 2.98, 16.88], [-1.31, 4.46, 17.66], [-2.87, -0.0, 6.63], [-1.44, 7.37, 7.47], [-2.87, 7.37, 9.15], [-1.44, 5.9, 10.02], [-2.87, -0.0, 11.72], [-1.44, 7.37, 12.57], [-2.88, 7.36, 14.28], [-1.45, 5.88, 15.11], [-2.86, 5.87, 16.93], [-1.45, 7.36, 17.34], [-0.0, 2.95, 6.63], [-7.18, -1.48, 7.47], [-0.0, 1.47, 9.15], [-7.18, 5.9, 10.02], [0.0, 2.95, 11.72], [-7.18, -1.47, 12.57], [-8.62, -1.47, 14.27], [-7.17, 5.91, 15.11], [-0.01, 0.0, 16.78], [-7.3, -1.5, 17.67], [-0.0, 5.89, 6.63], [-7.18, 1.47, 7.47], [-0.0, 4.42, 9.15], [-7.18, -0.0, 10.02], [0.0, 5.9, 11.72], [-7.18, 1.47, 12.57], [-8.62, 1.47, 14.27], [-7.19, -0.01, 15.14], [-8.62, -0.0, 16.9], [-7.18, 1.49, 17.66], [-0.0, 8.84, 6.63], [-7.18, 4.42, 7.47], [-0.0, 7.37, 9.15], [-7.18, 2.95, 10.02], [0.0, 8.84, 11.72], [-7.18, 4.42, 12.57], [-8.62, 4.42, 14.25], [-7.18, 2.93, 15.08], [-8.61, 2.95, 16.78], [-7.17, 4.43, 17.34], [-2.13, 4.42, 31.77], [-8.61, -0.02, 31.74], [-8.03, 3.02, 31.08], [-0.61, -0.07, 31.08], [-2.13, 6.68, 30.36], [-2.18, 2.18, 30.37], [-0.51, 4.47, 29.4], [-3.8, 4.38, 29.4], [-0.0, 7.37, 28.54], [-6.46, 2.95, 28.54], [-1.62, 2.93, 27.69], [-2.69, 5.92, 27.69], [-4.31, 3.69, 26.8], [-0.0, 5.16, 26.8], [-7.0, 4.44, 25.92], [-1.61, 7.36, 25.92], [-2.16, 4.42, 25.05], [-0.0, 2.95, 25.07], [-8.08, 2.94, 24.19], [-0.54, 0.01, 24.19], [-2.16, 6.62, 23.31], [-2.15, 2.23, 23.31], [-0.5, 4.46, 22.37], [-3.79, 4.4, 22.41], [-8.62, 4.43, 21.64], [-6.45, 2.94, 21.63], [-1.71, 2.97, 20.75], [-2.64, 5.91, 20.71], [-4.31, 3.94, 19.59], [-0.05, 4.81, 19.49], [-7.26, 4.2, 19.29], [-1.36, 7.6, 19.29], [-6.44, -1.48, 31.77], [-4.3, 5.88, 31.74], [-3.72, 0.07, 31.08], [-4.92, 2.88, 31.08], [-6.44, 0.78, 30.36], [-6.49, 5.13, 30.37], [-4.82, -1.43, 29.4], [-8.11, -1.51, 29.4], [-4.31, 1.47, 28.54], [-2.15, 0.0, 28.54], [-5.93, 5.88, 27.69], [-7.0, 0.02, 27.69], [-0.0, 0.74, 26.8], [-4.31, -0.73, 26.8], [-2.7, 1.49, 25.92], [-5.92, 1.47, 25.92], [-6.46, -1.47, 25.05], [-4.31, 5.9, 25.07], [-3.77, -0.01, 24.19], [-4.85, 2.96, 24.19], [-6.47, 0.72, 23.31], [-6.46, 5.17, 23.31], [-4.82, -1.45, 22.41], [-8.11, -1.51, 22.37], [-4.31, 1.48, 21.63], [-2.16, 0.01, 21.63], [-5.98, 5.89, 20.71], [-6.91, -0.02, 20.75], [-8.56, -1.86, 19.49], [-4.3, -0.99, 19.59], [-2.89, 1.3, 19.23], [-5.72, 1.66, 19.23]], "relaxed_positions_A": [[-5.75, 2.95, 6.63], [-4.31, 1.47, 7.47], [-5.75, 1.47, 9.15], [-4.31, -0.0, 10.02], [-5.75, 2.95, 11.72], [-4.31, 1.47, 12.57], [-5.74, 1.47, 14.27], [-4.33, -0.01, 15.12], [-5.78, -0.03, 16.86], [-4.31, 1.47, 17.56], [-5.75, 5.89, 6.63], [-4.31, 4.42, 7.47], [-5.75, 4.42, 9.15], [-4.31, 2.95, 10.02], [-5.75, 5.9, 11.72], [-4.31, 4.42, 12.57], [-5.74, 4.43, 14.27], [-4.29, 2.96, 15.12], [-5.73, 2.98, 16.77], [-4.28, 4.4, 17.61], [-5.75, -0.0, 6.63], [-4.31, 7.37, 7.47], [-5.75, -1.48, 9.15], [-4.31, 5.9, 10.02], [-5.75, 0.0, 11.72], [-4.31, -1.47, 12.57], [-5.75, -1.48, 14.29], [-4.31, 5.9, 15.17], [-5.75, 5.92, 16.91], [-4.34, -1.46, 17.61], [-2.87, 2.95, 6.63], [-1.44, 1.47, 7.47], [-2.87, 1.47, 9.15], [-1.44, -0.0, 10.02], [-2.87, 2.95, 11.72], [-1.44, 1.47, 12.57], [-2.87, 1.48, 14.27], [-1.44, 0.01, 15.08], [-2.89, -0.03, 16.77], [-1.43, 1.45, 17.65], [-2.87, 5.89, 6.63], [-1.44, 4.42, 7.47], [-2.87, 4.42, 9.15], [-1.44, 2.95, 10.02], [-2.87, 5.9, 11.72], [-1.44, 4.42, 12.57], [-2.87, 4.42, 14.29], [-1.43, 2.95, 15.15], [-2.84, 2.98, 16.86], [-1.29, 4.47, 17.64], [-2.87, -0.0, 6.63], [-1.44, 7.37, 7.47], [-2.87, 7.37, 9.15], [-1.44, 5.9, 10.02], [-2.87, 0.0, 11.72], [-1.44, 7.37, 12.57], [-2.88, 7.36, 14.27], [-1.45, 5.88, 15.1], [-2.87, 5.87, 16.91], [-1.44, 7.36, 17.33], [-0.0, 2.95, 6.63], [-7.18, -1.48, 7.47], [-0.0, 1.47, 9.15], [-7.18, 5.9, 10.02], [0.0, 2.95, 11.72], [-7.18, -1.47, 12.57], [-8.62, -1.46, 14.26], [-7.17, 5.92, 15.1], [-0.01, -0.0, 16.76], [-7.33, -1.52, 17.64], [-0.0, 5.89, 6.63], [-7.18, 1.47, 7.47], [-0.0, 4.42, 9.15], [-7.18, -0.0, 10.02], [0.0, 5.9, 11.72], [-7.18, 1.47, 12.57], [-8.62, 1.46, 14.26], [-7.19, -0.0, 15.15], [-8.62, 0.0, 16.88], [-7.19, 1.5, 17.65], [-0.0, 8.84, 6.63], [-7.18, 4.42, 7.47], [-0.0, 7.37, 9.15], [-7.18, 2.95, 10.02], [0.0, 8.84, 11.72], [-7.18, 4.42, 12.57], [-8.62, 4.42, 14.24], [-7.17, 2.93, 15.08], [-8.61, 2.95, 16.76], [-7.18, 4.44, 17.33], [-2.13, 4.42, 31.75], [-8.6, -0.02, 31.72], [-8.02, 3.02, 31.06], [-0.61, -0.07, 31.06], [-2.13, 6.67, 30.34], [-2.18, 2.17, 30.35], [-0.51, 4.46, 29.38], [-3.8, 4.38, 29.38], [0.0, 7.37, 28.52], [-6.46, 2.95, 28.52], [-1.62, 2.93, 27.67], [-2.69, 5.91, 27.67], [-4.31, 3.69, 26.78], [-0.0, 5.16, 26.78], [-7.0, 4.43, 25.9], [-1.61, 7.36, 25.9], [-2.15, 4.42, 25.02], [-0.0, 2.95, 25.05], [-8.08, 2.94, 24.17], [-0.54, 0.01, 24.17], [-2.16, 6.62, 23.29], [-2.15, 2.24, 23.29], [-0.51, 4.46, 22.37], [-3.79, 4.4, 22.4], [-8.62, 4.42, 21.59], [-6.45, 2.92, 21.62], [-1.69, 2.97, 20.75], [-2.65, 5.9, 20.72], [-4.32, 3.9, 19.58], [-0.05, 4.86, 19.48], [-7.23, 4.18, 19.26], [-1.39, 7.61, 19.26], [-6.44, -1.48, 31.75], [-4.3, 5.88, 31.72], [-3.71, 0.07, 31.06], [-4.92, 2.88, 31.06], [-6.44, 0.78, 30.34], [-6.49, 5.12, 30.35], [-4.82, -1.43, 29.38], [-8.11, -1.51, 29.38], [-4.31, 1.47, 28.52], [-2.15, -0.0, 28.52], [-5.93, 5.88, 27.67], [-7.0, 0.02, 27.67], [0.0, 0.74, 26.78], [-4.31, -0.74, 26.78], [-2.69, 1.49, 25.9], [-5.92, 1.46, 25.9], [-6.46, -1.47, 25.02], [-4.31, 5.89, 25.05], [-3.77, -0.01, 24.17], [-4.85, 2.96, 24.17], [-6.47, 0.71, 23.29], [-6.46, 5.17, 23.29], [-4.82, -1.45, 22.4], [-8.1, -1.51, 22.37], [-4.31, 1.47, 21.63], [-2.17, 0.03, 21.62], [-5.96, 5.9, 20.72], [-6.93, -0.02, 20.75], [-8.57, -1.91, 19.48], [-4.3, -0.95, 19.58], [-2.9, 1.29, 19.22], [-5.72, 1.66, 19.22]], "largest_force_eV_per_A": 0.018}, "run_times": ["structure search with the learned potential PET-MAD and D3 (154 atoms): 453 s on 16 vCPUs (AMD EPYC).", "r²SCAN+rVV10 relaxation of a slab in our DFT code, 5 runs (64 to 154 atoms): 69 to 476 s each on 16 vCPUs (AMD EPYC, Intel Xeon).", "r²SCAN+rVV10 single point of a slab in our DFT code, 5 runs (64 to 154 atoms): 35 to 553 s each on 16 vCPUs (AMD EPYC, Intel Xeon)."]}